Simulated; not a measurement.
{"material": "A free film of wurtzite (P6₃mc) ZnO with (11-20) faces, 10 layers of cations thick, with its lattice free, bare", "series": ["A free film of wurtzite (P6₃mc) ZnO with (11-20) faces, 10 layers of cations thick, bare. What changes is the strain.", "A free film of a compound in the phase wurtzite (P6₃mc) with (11-20) faces, 10 layers of cations thick, with its lattice free, bare. What changes is the compound."], "method": "Plane-wave PAW DFT in VASP 6.6.1, with static nuclei and a 600 eV cutoff, on a neutral periodic film of Zn20O20 with 14 Å of vacuum and a dipole correction. It was cut from the crystal's r²SCAN+rVV10 structure (indexed on a cell of 3.231, 3.231 and 5.200 Å at 90.0°, 90.0° and 120.0°), with a face of 5.200 × 5.596 Å at 90.0°. Energies are on a 2×3 k-mesh that is shifted off Γ. Levels are on a 4×4 one with Γ, which can miss a band's edge, and so are HSE06's energies, as differences from r²SCAN+rVV10's. One-shot HSE06 is HSE06's energy and levels on r²SCAN+rVV10's orbitals, without self-consistency. There is no vibrational energy, substrate or electrode. It began as the film that was found at that lattice with the help of the learned potential PET-MAD, whose search is in its own record, and r²SCAN+rVV10 then relaxed its atoms and its face's cell, with steps from PET-MAD. Areas are those before that, and its bonds are compared with the crystal's with that strain undone. Every atom was free, with no symmetry. The other functionals' values are single points on that structure and on its crystal's. By our own marks, a film keeps its phase if at most a twentieth of its middle layers' bonds break, as few are new, and as vectors they lie within 0.28 Å of the crystal's on average. A bond that moves by over 1.2 Å counts as broken.", "known_errors": ["r²SCAN+rVV10's bare surface energies, as means over Wulff shapes, against 17 measured on oxides, nearly all by calorimetry on powders: 28% off on average (our mark is 25%), and 7 are too large in size; the changes between them are 79% off (mark 50%), and 37 of 49 go the right way. This missed our marks. The measurements disagree too: monoclinic ZrO2 has 3.45 J/m² by its heat of solution (Radha et al., 2009), and 1.93 by that of adsorbing water (Drazin and Castro, 2015).", "r²SCAN+rVV10's shifts of the outer atoms, against 18 from diffraction on TiO2, Al2O3, MgO and ZnO: 64% off on average (our mark is 40%), and 12 are too large in size; 16 of 18 have the right sign. This missed our marks.", "The crystals' ionisation energies in HSE06, one-shot or self-consistent, against 9 from photoemission on oxides and GaN: 7% off on average (our mark is 10%), and 3 are too large in size; the changes between them are 71% off (mark 50%), and 24 of 27 go the right way. This missed our marks.", "A search with twice the effort, from another seed, found a lower form, by over 0.02 J/m², in 0 of 40 bare films that keep their phase. The largest gain was 0.00 J/m², or 0% of their mean surface energy.", "The records give the forms so found, but a film with no such start may have missed as much.", "In PBEsol, Quantum ESPRESSO's energies for each area differ from VASP's by 1.1% on average, in 82 of our bare films.", "On average over the 27 of our bare ZnO films that had both, one-shot HSE06 differs from self-consistent HSE06 by 0.4% in the energy for each area, +0.32 eV (+5.0%) in the ionisation energy and +0.09 eV (+3.4%) in the gap."], "thickness_at_the_crystal's_density_nm": 1.62, "r²SCAN+rVV10_phase": "Of the 48 bonds that its middle has as cut, it has broken 0, and it has made 0 new. As vectors they lie 0.02 Å from the crystal's. The coordination there is 4.0. So it keeps its phase.", "energies": {"about": "The film's energy over that of its crystal, for the area of its two faces, so it's their mean.", "surface_energy_J_per_m2": {"r²SCAN+rVV10": 1.347, "r²SCAN": 1.159, "PBEsol": 1.04, "LDA": 1.224, "one-shot HSE06": 1.03, "spread_as_percent_of_the_main_value": 24}, "the_compound's_usual_phase": "wurtzite (P6₃mc)", "the_film's_energy_over_that_phase's_crystal_meV_per_cation": {"r²SCAN+rVV10": 244.6, "r²SCAN": 210.4, "PBEsol": 188.9, "LDA": 222.2, "one-shot HSE06": 187.1}}, "r²SCAN+rVV10_stress": {"principal_strains_percent": [0.68, 0.1], "energy_gained_by_freeing_the_lattice_meV_per_cation": 0.4}, "r²SCAN+rVV10_polarisation": {"cations'_mean_shift_against_the_anions_along_x_y_and_the_normal_A": {"in_the_crystal": [0.624, 0.0, 0.0], "in_the_film's_middle": [0.635, 0.0, 0.0]}, "about_that_shift": "The film's is the crystal's, plus the mean change in each middle cation's offset from the centre of the 5 anions that are its nearest in the unstrained crystal.", "that_shift_in_the_middle_along_the_crystal's_as_percent_of_it": 102}, "levels_eV": {"the_top's_vacuum_over_the_bottom's": {"r²SCAN+rVV10": 0.0, "r²SCAN": 0.0, "PBEsol": 0.0, "LDA": 0.0}, "about_the_edges": "Against the vacuum beside each face. The film's own edges are its last filled and first empty levels, wherever in the film they lie. The crystal's edges are those of the bulk, placed by the mean potential at the middle layers' cations, so they leave out surface states and confinement.", "the_film's_own_edges": {"r²SCAN+rVV10": {"top": {"ionisation_energy": 6.26, "electron_affinity": 4.82}, "bottom": {"ionisation_energy": 6.26, "electron_affinity": 4.82}, "gap": 1.44}, "one-shot HSE06": {"top": {"ionisation_energy": 7.31, "electron_affinity": 4.54}, "bottom": {"ionisation_energy": 7.31, "electron_affinity": 4.54}, "gap": 2.77}}, "the_crystal's_edges": {"r²SCAN+rVV10": {"top": {"ionisation_energy": 6.25, "electron_affinity": 5.07}, "bottom": {"ionisation_energy": 6.26, "electron_affinity": 5.07}, "gap": 1.19}, "one-shot HSE06": {"top": {"ionisation_energy": 7.31, "electron_affinity": 4.73}, "bottom": {"ionisation_energy": 7.32, "electron_affinity": 4.74}, "gap": 2.58}}}, "r²SCAN+rVV10_structure": {"about": "Coordinations are Hoppe's effective ones, with their weighted bond lengths. An anion's charge is Bader's, with its hydrogens'. A face's anions are those down to 1.2 Å under its outer layer of cations.", "space_group_within_0.05_A": "Pca2_1", "its_cut_leaves_two_like_faces": true, "the_crystal": {"coordination": 4.0, "bond_A": 1.969, "bader_charge_e": 1.27, "anions": ["2 O on 4 cations at 1.97 Å, -1.27 e"]}, "layers_of_cations_from_the_top": {"coordination": [3.0, 4.0, 4.0, 4.0, 4.0, 4.0, 4.0, 4.0, 4.0, 3.0], "bond_A": [1.89, 1.968, 1.975, 1.972, 1.971, 1.971, 1.972, 1.975, 1.968, 1.89], "bader_charge_e": [1.22, 1.26, 1.26, 1.27, 1.27, 1.27, 1.27, 1.26, 1.26, 1.22]}, "spacings_between_them_A": [1.325, 1.683, 1.578, 1.626, 1.595, 1.626, 1.578, 1.683, 1.325], "their_changes_from_the_crystal's_percent": [-18.0, 4.2, -2.3, 0.6, -1.2, 0.6, -2.3, 4.2, -18.0], "each_face's_anions_and_any_foreign_ones_inside": {"top": ["2 O on 3 cations at 1.89 Å, -1.21 e"], "bottom": ["2 O on 3 cations at 1.89 Å, -1.21 e"]}, "cell_A": [[5.235, 0.0, 0.0], [0.0, 5.601, 0.0], [0.0, 0.0, 28.5]], "fractional_positions": {"O": "0.3803 0.8250 0.7544; 0.8803 0.1713 0.7544; 0.3816 0.3277 0.6977; 0.8816 0.6689 0.6976; 0.3832 0.8292 0.6417; 0.8831 0.1678 0.6417; 0.3826 0.3316 0.5845; 0.8826 0.6655 0.5845; 0.3833 0.8318 0.5284; 0.8833 0.1654 0.5284; 0.3837 0.3319 0.4716; 0.8837 0.6654 0.4716; 0.3838 0.8318 0.4155; 0.8838 0.1655 0.4155; 0.8848 0.6678 0.3583; 0.3849 0.3295 0.3583; 0.8835 0.1689 0.3024; 0.3834 0.8280 0.3023; 0.8822 0.6713 0.2456; 0.3822 0.3253 0.2456", "Zn": "0.0312 0.8708 0.7459; 0.5312 0.1254 0.7459; 0.0044 0.3388 0.6994; 0.5044 0.6578 0.6994; 0.0052 0.8349 0.6404; 0.5052 0.1623 0.6404; 0.5047 0.6643 0.5850; 0.0047 0.3329 0.5850; 0.0056 0.8329 0.5280; 0.5056 0.1643 0.5280; 0.5061 0.6643 0.4720; 0.0061 0.3330 0.4720; 0.0060 0.8329 0.4150; 0.5060 0.1644 0.4150; 0.5070 0.6625 0.3596; 0.0070 0.3349 0.3596; 0.5064 0.1581 0.3006; 0.0063 0.8388 0.3005; 0.5330 0.6259 0.2541; 0.0330 0.3708 0.2541"}}, "run_times": ["a crystal's r²SCAN+rVV10 relaxation in VASP, with steps from PET-MAD (4 atoms): 283 s on 8 vCPUs (AMD EPYC).", "a search of the faces with the learned potential PET-MAD, 2 runs (40 atoms): 157 to 261 s each on 16 vCPUs (AMD EPYC, Intel Xeon).", "a film's r²SCAN+rVV10 relaxation in VASP, with steps from PET-MAD, 2 runs (40 atoms): 1,732 to 1,872 s each on 16 vCPUs (AMD EPYC).", "a film's single points in VASP, in r²SCAN+rVV10, r²SCAN, PBEsol and the LDA, with Bader's charges by critic2 (40 atoms): 1,218 s on 16 vCPUs (AMD EPYC).", "a film's one-shot HSE06 single point in VASP, after one in r²SCAN+rVV10 (40 atoms): 1,965 s on 16 vCPUs (AMD EPYC).", "a crystal's single points in VASP, in r²SCAN+rVV10, r²SCAN, PBEsol and the LDA, with Bader's charges by critic2, 2 runs (4 atoms): 226 to 258 s each on 8 vCPUs (AMD EPYC, Intel Xeon).", "a crystal's one-shot HSE06 single point in VASP, after one in r²SCAN+rVV10, 2 runs (4 atoms): 329 to 370 s each on 8 vCPUs (AMD EPYC, Intel Xeon)."]}